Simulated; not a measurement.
{"formula": "BaAlGeH", "space_group": "P3m1", "property": "dielectric response", "method": {"name": "r²SCAN perturbation theory, at 0 K", "program": "dft", "known_error": "In our tests against measurements, in r²SCAN, electronic permittivities of main-group and closed-shell compounds were typically 4% too high (65 crystals), and static ones under 20 were 4% off (85, mostly measured at room temperature)."}, "notes": ["In our tests on crystals that have gaps under 1.5 eV and no Pb or Bi, the electronic permittivity was up to 40% off.", "The indices and the reflectance, at normal incidence, hold well below the gap and above the vibrations, and the polarisability is by Clausius and Mossotti's relation. A single permittivity is a mean over directions, and the single index and the reflectance follow from the mean electronic permittivity. The principal indices are listed lowest first, and the birefringence is their spread.", "Tensors have x along a and y in the plane of a and b, and a Born tensor is that of the atom at its site's listed position, with a row for each direction of the field.", "The listed frequencies are harmonic, at Γ and transverse, with each degenerate set given once. Stability away from Γ wasn't calculated.", "The static permittivity is for a cell that keeps its shape, so it leaves out any part from a piezoelectric strain."], "caution": "Some of these results are doubtful; see the notes after them.", "values": {"static_permittivity": 18.0, "electronic_permittivity": 12.3, "ionic_permittivity": 5.64, "refractive_index": 3.51, "principal_refractive_indices": [3.217, 3.649, 3.649], "birefringence": 0.432, "reflectance_below_the_gap": 0.31, "electronic_polarisability_Å3_per_formula_unit": 16.2, "static_permittivity_tensor": [[18.1, 0, 0], [0, 18.1, 0], [0, 0, 17.8]], "electronic_permittivity_tensor": [[13.3, 0, 0], [0, 13.3, 0], [0, 0, 10.3]], "born_charges_e": [{"site": "Ba", "mean": 2.24, "tensor": [[2.0, 0, 0], [0, 2.0, 0], [0, 0, 2.71]]}, {"site": "Al", "mean": 1.9, "tensor": [[2.31, 0, 0], [0, 2.31, 0], [0, 0, 1.09]]}, {"site": "Ge", "mean": -2.64, "tensor": [[-2.9, 0, 0], [0, -2.9, 0], [0, 0, -2.13]]}, {"site": "H", "mean": -1.5, "tensor": [[-1.41, 0, 0], [0, -1.41, 0], [0, 0, -1.68]]}], "infrared_active_frequencies_cm-1": [108, 113, 227, 322, 852, 1322], "permittivity_that_each_adds": [2.16, 1.06, 0.01, 1.07, 1.04, 0.31], "other_optical_frequencies_cm-1": [], "highest_polar_longitudinal_frequency_cm-1": 1380}, "measured": ["Measured: highest zone-centre phonon 1250 cm⁻¹ (powder, infrared and inelastic neutron scattering)."], "structure": {"cell": {"a": 4.345, "c": 5.264}, "sites": [["Ba", "1a", 0, 0, 0], ["Al", "1b", "1/3", "2/3", 0.4603], ["Ge", "1c", "2/3", "1/3", 0.5478], ["H", "1b", "1/3", "2/3", 0.1334]], "relaxed_in": "r²SCAN", "starting_structure": "a measured one, of the deuterated compound, from the Crystallography Open Database"}, "ground_state": {"method": "r²SCAN", "program": "dft", "energy_above_hull_meV_per_atom": 0, "magnetic_order": "none"}, "notes_on_the_results": {"notes": ["The k-mesh may be coarse for the vibrations. It wasn't refined further, since a small error in their forces would change the static permittivity by under 4%.", "The least direct gap is only 1.42 eV in r²SCAN, whose gaps are usually too narrow, so the electronic permittivity and the figures that grow with it may be too large. In our tests r²SCAN's ε∞ was 7% above measurement in GaAs, but 29% in Cu₂O, whose band edge has d states.", "Of the 5.64 that the ions add to the mean permittivity, 2.16 comes from the vibration at 108 cm⁻¹ (kinetic energy 64% Ge and 36% Ba), 1.07 from that at 322 cm⁻¹ (77% Al and 23% Ge) and 1.06 from that at 113 cm⁻¹ (46% Ge, 42% Ba and 12% Al). The polar vibrations' mean frequency, weighted by what each adds and taken over inverse squares, is 142 cm⁻¹.", "The lowest optical vibration's kinetic energy is 64% Ge and 36% Ba, and the highest one's 97% H.", "The remaining notes are on the crystal's structure and ground state.", "At its size, the gap in r²SCAN is typically 20 to 40% too narrow, by our tests, and can be under half the real one."]}, "run_times": {"this_property": ["r²SCAN DFPT Γ-point phonons, permittivity and Born charges with their ground state (4 atoms, 288 k-points, 972-point k-mesh for the density and further k-points of its own for the field's response): 36 s on 16 vCPUs (Intel Xeon)."]}}